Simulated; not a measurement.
{"title": "F₂ breaking the Si–Si dimer bond of (*Si)₂(*SiF)SiF, on Si(100)-(2×1), with one F on each dimer atom", "sort": "cleavage of a dimer bond", "process": "chemical etching, by neutral molecules or atoms in a vacuum, with no ions, light or solvent", "equation": "(*Si)₂(*SiF)SiF + F₂(g) → (*Si)₂SiF₂ + *SiF₂", "notation": "A star marks an atom that is bound to the rest of the solid, a dot a dangling bond, and (g) one molecule or atom in the gas.", "surface": "Si(100)-(2×1), with one F on each dimer atom.", "molecules": ["F₂, fluorine"], "series": [{"series": "A molecule breaks one of a surface atom's bonds (the proton's relay: none; the surface: Si(100)-(2×1), with one F on each dimer atom; the site: 1; the bond: to *SiF (a dimer bond); the atom's end groups: F; the atom's bonds to the solid: 3)", "what_changes": "the etchant", "here": "F₂"}, {"series": "A molecule breaks one of a surface atom's bonds (the etchant: F₂; the proton's relay: none; the surface: Si(100)-(2×1), with one F on each dimer atom; the site: 1; the atom's end groups: F; the atom's bonds to the solid: 3; the kind of bond: one to the solid)", "what_changes": "the bond", "here": "to *SiF (a dimer bond)"}, {"series": "A molecule breaks one of a surface atom's bonds (the etchant: F₂; the proton's relay: none; the surface: Si(100)-(2×1), with one F on each dimer atom; the site: 1; the bond: to *SiF (a dimer bond); the atom's end groups: F; the atom's bonds to the solid: 3)", "what_changes": "the reacting element", "here": "Si"}, {"series": "A molecule breaks one of a surface atom's bonds (the etchant: F₂; the proton's relay: none; the surface: Si(100)-(2×1), with one F on each dimer atom; the site: 1; the atom's end groups: F; the atom's bonds to the solid: 3; the kind of bond: one to the solid)", "what_changes": "the atom's replaced neighbours, and where an atom has unlike bonds the one that breaks", "here": "none, bond to *SiF (a dimer bond)"}, {"series": "A molecule breaks one of a surface atom's bonds (the etchant: F₂; the proton's relay: none; the surface: Si(100)-(2×1), with one F on each dimer atom; the site: 1; the bond: to *SiF (a dimer bond); the atom's end groups: F; the atom's bonds to the solid: 3)", "what_changes": "the O atoms in its back bonds", "here": "0"}, {"series": "A molecule breaks one of a surface atom's bonds (the etchant: F₂; the proton's relay: none; the surface: Si(100)-(2×1), with one F on each dimer atom; the site: 1; the bond: to *SiF (a dimer bond); the atom's end groups: F; the atom's bonds to the solid: 3)", "what_changes": "the dopant", "here": "none"}, {"series": "A molecule breaks one of a surface atom's bonds (the etchant: F₂; the proton's relay: none; the surface: Si(100)-(2×1), with one F on each dimer atom; the site: 1; the bond: to *SiF (a dimer bond); the atom's end groups: F; the atom's bonds to the solid: 3)", "what_changes": "the strain, in %", "here": "0"}, {"series": "A molecule breaks one of a surface atom's bonds (the etchant: F₂; the proton's relay: none; the atom's end groups: F; the atom's bonds to the solid: 3; the kind of bond: one to the solid)", "what_changes": "the surface and its site, and where an atom has unlike bonds the one that breaks", "here": "Si(100)-(2×1), with one F on each dimer atom; site 1; (*Si)₂(*SiF)SiF; bond to *SiF (a dimer bond)"}, {"series": "A molecule breaks one of a surface atom's bonds (the etchant: F₂; the proton's relay: none; the surface: Si(100)-(2×1), with one F on each dimer atom; the site: 1; the atom's end groups at first: F; the kind of bond: one to the solid; the earlier steps' gas: F₂)", "what_changes": "the number of earlier steps on that atom, and where an atom has unlike bonds the one that breaks", "here": "0, (*Si)₂(*SiF)SiF, bond to *SiF (a dimer bond)"}, {"series": "A molecule breaks one of a surface atom's bonds (the etchant: X₂; the proton's relay: none; the surface: Si(100)-(2×1), with one X on each dimer atom; the site: 1; the bond: to *SiX (a dimer bond); the atom's end groups: X; the atom's bonds to the solid: 3)", "what_changes": "the halogen X", "here": "F"}], "method": {"slab": "The slab was cut from the bulk crystal, with 7 atomic layers and an H-capped back. The lowest 2 layers and their H are held. For this record DFT relaxed all but the 32 held atoms of the slab's 80 (Si₅₆H₁₆F₈), in a periodic cell of 10.87 by 10.87 Å at 90° (1.18 nm²) that is 25 Å high.", "dft": "Plane-wave PAW DFT, with a cutoff of 570 eV (around which the plane waves fade out), a 2×2 mesh of k-points shifted from Γ by 0.5 and 0.5 of a step, Gaussian smearing of 0.01 eV and a dipole correction. Each gas is one molecule in a box, at the same cutoff. Structures were converged on r²SCAN+rVV10's own forces, to 0.03 eV/Å unless a doubt says otherwise, by our optimiser, in which a learned potential only chooses the next point. Each energy is then a single point with a search for lower electronic states, magnetic ones included. The values in HSE06-D3(BJ), rev-vdW-DF2, RPBE and ωB97M-V are such single points on r²SCAN+rVV10's structures, and not those methods' own minima or saddles. RPBE has no dispersion term, so can put a state that dispersion binds, as it does a large adsorbed molecule, far too high.", "search": "Paths were searched with the potential PET-MAD (PET-MAD-S 1.6, learned from r²SCAN without spin), with D3(BJ) added. From 1 choice of reacting atoms it relaxed 80 poses with the bonds half made, tried to climb from 15 of them to saddles, and drove the bonds from 26 other starts, and found 1 path. One of the lowest paths was then tried in DFT. A path, or another reaction altogether, may exist. Beside those counts, a second search from 26 new starts, with another learned potential, offered DFT no further path. Paths that begin after some other reaction were refused. That was so for 2 of the first search's tries, so another reaction may come first. Products with no other broken bond were also sought from every side of the bond. DFT also relaxed an adsorbed form that an earlier search had met on this surface, for this step or another. That gave the adsorbed complex. A further try sought open lines along which to lead the etchant to the bond, but none looked promising in PET-MAD, so DFT followed none.", "zero_point_terms": "They are harmonic, from the vibrations of 12 atoms at and around the reacting bonds, with all the others held.", "warnings": "The optimiser's points go through the program's interface for dynamics, which can warn of a trajectory's energy whenever the search jumps to an unrelated structure. A real change of electronic state at a given structure shows against its single point, and is then listed as a doubt."}, "known_errors": ["Where 17 saddles from the same search were set against experiments, mostly for small molecules on silicon and metals, r²SCAN+rVV10's energy from the gas was off by 0.38 eV on average (70% of their mean size), and too low in 16. Against seven measured activation energies of eliminations from silanes, halodisilanes and germanes in the gas, r²SCAN+rVV10 with zero-point terms was off by 0.18 eV on average (8%), and missed our mark on the changes between like reactions (0.28 eV off, or about 100% of their mean size). On those molecules ωB97M-V (7%) and CCSD(T) (5%) met our marks. The highest step of one atom's removal didn't predict the measured activation energies of eight whole etches of Si and SiO₂, and missed our mark. Three of those, all by halogens or their atoms, had a stage for which no path to a stable product was found, and the other five were off by 0.8 eV on average (about 80%).", "In a random 44 steps with a whole barrier, a harder search from another seed moved that by a mean 0.04 eV (3%), and lowered no highest saddle by over 0.05 eV, but in two it found only a barrier 0.3 or 0.5 eV (5 or 48%) higher. Of eight with a partial or stray path, it lowered one by 1.05 eV (75% of those barriers' mean). Of 11 with no barrier, it gave a saddle in one. ", "Energies are electronic ones, extrapolated to no smearing, with no zero-point, thermal or entropy terms and no spin–orbit coupling. They hold for this slab and coverage, and the slab's size wasn't varied for this case."], "doubts": ["In this step both of the molecule's halves form new bonds. A step in which one atom is taken and the rest escapes as a radical wasn't searched, and may be easier."], "reacting_bonds": {"mechanism_searched": "The reacting Si atom gains F, and the Si atom from which it parts gains F.", "where_the_product's_search_began": "directly", "bonds_to_form": ["Si49–F81", "Si52–F82"], "bonds_to_break": ["F81–F82", "Si49–Si52"]}, "outcome": "No path for this step was found, so the barrier is unknown. The search ended thus: “The etchant had already reacted where the path began.” The product is the lowest that a separate search with the potential found, relaxed by DFT.", "values": [{"quantity": "barrier", "definition": "No path was found.", "eV": null}, {"quantity": "adsorption energy", "definition": "The energy of the adsorbed complex less that of the reactants apart. It's negative where the gas binds, before it reacts. Only places near the reacting sites were searched.", "eV": {"r²SCAN+rVV10": -0.23, "HSE06-D3(BJ)": -0.03, "rev-vdW-DF2": -0.17, "RPBE": 0.18}, "agreement": "The slab's 3 methods with dispersion agree on the sign, and span 0.20 eV, or 87% of r²SCAN+rVV10's value. RPBE, without dispersion, has the opposite sign to r²SCAN+rVV10.", "zero_point_term_to_add_eV": {"r²SCAN+rVV10": 0.01}}, {"quantity": "reaction energy", "definition": "The energy of the surface after the step less that of the reactants apart. It's negative where the step releases energy.", "eV": {"r²SCAN+rVV10": -8.54, "HSE06-D3(BJ)": -8.24, "rev-vdW-DF2": -8.01, "RPBE": -7.25, "ωB97M-V": -8.64}, "agreement": "The slab's 4 methods with dispersion agree on the sign, and span 0.63 eV, or 7% of r²SCAN+rVV10's value. RPBE, without dispersion, has the same sign as r²SCAN+rVV10.", "zero_point_term_to_add_eV": {"r²SCAN+rVV10": 0.09}}], "states": {"about": "All of these are r²SCAN+rVV10's, unless a key names another method. An atom's number is its place in the cell, and a bonded neighbour is any atom within about 1.3 times the sum of the covalent radii, which at a saddle can be a mere contact. Energies count from the surface before the step, with any arriving gas far away. Bader's charges are left out where their basins were doubtful, and on a slab with covalent bonds between like atoms, where their signs can mislead. Löwdin's are on another scale, and are too positive by the electrons that their orbitals miss, as their mean shows. A slab's gap and edges are those of the whole thin slab at its k-points, surface states and underside included, so they aren't the material's own. Those points omit Γ, so they can overstate even the slab's gap, and serve only to compare states. Where a molecule has no bound empty level, its LUMO is a state of its box. The dipole is the whole cell's, and is positive where its positive end is on top.", "in_order": [{"state": "the surface before the step", "is": "a minimum", "lengths_Å": {"Si49–Si52": 2.42}, "bonded_neighbours_Å": {"Si49": "F73 1.60, Si48 2.35, Si41 2.35, Si52 2.42", "Si52": "F76 1.60, Si43 2.35, Si44 2.35, Si49 2.42"}, "loewdin_charges_e": {"Si49": 0.69, "Si52": 0.69, "mean of all atoms": 0.04}, "gap_eV": {"r²SCAN+rVV10": 1.42, "HSE06-D3(BJ)": 1.88}, "band_edges_from_the_vacuum_eV": {"r²SCAN+rVV10": {"highest_filled": -6.74, "lowest_empty": -5.32}, "HSE06-D3(BJ)": {"highest_filled": -7.12, "lowest_empty": -5.24}}, "dipole_e_Å": -1.01}, {"state": "the arriving gas", "is": "a molecule of F₂", "lengths_Å": {"F81–F82": 1.4}, "bonded_neighbours_Å": {"F81": "F82 1.40", "F82": "F81 1.40"}, "loewdin_charges_e": {"F81": 0.02, "F82": 0.02, "mean of all atoms": 0.02}, "homo_lumo_gap_eV": {"r²SCAN+rVV10": 4.73, "HSE06-D3(BJ)": 7.19}}, {"state": "the adsorbed complex", "is": "a minimum off the path, the lowest that was found with the gas whole, which may lie at another site", "energy_eV": -0.23, "lengths_Å": {"F81–F82": 1.42, "F81–Si41": 2.98, "F81–Si46": 3.03}, "bonded_neighbours_Å": {"Si41": "Si49 2.36, Si50 2.36, Si37 2.36, Si34 2.37", "Si46": "Si54 2.35, Si51 2.35, Si35 2.36, Si34 2.37", "F81": "F82 1.42", "F82": "F81 1.42"}, "loewdin_charges_e": {"Si41": -0.05, "Si46": -0.05, "F81": -0.02, "F82": 0.03, "mean of all atoms": 0.04}, "gap_eV": {"r²SCAN+rVV10": 0.51, "HSE06-D3(BJ)": 1.63}, "dipole_e_Å": -0.98}, {"state": "the surface after the step", "is": "a minimum", "energy_eV": -8.54, "lengths_Å": {"Si49–F81": 1.58, "Si52–F82": 1.58, "F81–F82": 2.57, "Si49–Si52": 4.22}, "bonded_neighbours_Å": {"Si49": "F81 1.58, F73 1.60, Si48 2.35, Si41 2.35", "Si52": "F82 1.58, F76 1.60, Si44 2.35, Si43 2.35", "F81": "Si49 1.58", "F82": "Si52 1.58"}, "loewdin_charges_e": {"Si49": 1.25, "Si52": 1.25, "F81": -0.45, "F82": -0.45, "mean of all atoms": 0.04}, "gap_eV": {"r²SCAN+rVV10": 1.44, "HSE06-D3(BJ)": 1.9}, "band_edges_from_the_vacuum_eV": {"r²SCAN+rVV10": {"highest_filled": -6.73, "lowest_empty": -5.29}, "HSE06-D3(BJ)": {"highest_filled": -7.11, "lowest_empty": -5.21}}, "dipole_e_Å": -1.02}]}, "structures": {"about": "Positions in Å of the reacting groups and the atoms that hold them, with the vacuum along +z. The minima and saddles are r²SCAN+rVV10's. The slab is periodic in its plane, so two bonded atoms may be printed a cell apart.", "the surface before the step": "Si41 4.13 6.74 13.73; Si43 4.02 1.41 13.73; Si44 6.74 4.13 13.73; Si48 1.41 4.02 13.73; Si49 3.22 4.93 14.93; Si52 4.93 3.22 14.93; F73 2.83 5.32 16.43; F76 5.32 2.83 16.43", "the surface after the step": "Si41 4.14 6.78 13.72; Si43 4.01 1.37 13.72; Si44 6.78 4.14 13.72; Si48 1.37 4.01 13.72; Si49 2.58 5.57 14.99; Si52 5.57 2.59 14.99; F73 1.50 6.66 15.45; F76 6.65 1.50 15.46; F81 3.16 4.99 16.34; F82 4.98 3.17 16.33"}, "run_times": ["search for the step's paths with the learned potential PET-MAD and D3(BJ), 2 runs (82 atoms): 446 to 3,356 s each on 16 vCPUs (AMD EPYC, Intel Xeon).", "starts for a second search with the learned potential PET-MAD and D3(BJ), 2 runs (82 atoms): 243 to 245 s each on 8 vCPUs (AMD EPYC, Intel Xeon).", "searches for saddles and their ends with a learned potential, and not DFT, 2 runs (82 atoms): 172 to 215 s each on one shared H100.", "r²SCAN+rVV10 relaxation, with the learned potential PET-MAD choosing the steps, 6 runs (80 to 82 atoms): 30 to 92 s each on 16 vCPUs (AMD EPYC, AMD EPYC 9755).", "r²SCAN+rVV10 single point, with a search for lower electronic states, 8 runs (80 to 82 atoms): 48 to 212 s each on 16 vCPUs (AMD EPYC, AMD EPYC 9755, Intel Xeon).", "r²SCAN+rVV10 relaxation of a molecule in the DFT code, with the learned potential PET-MAD choosing the steps (2 atoms): 16 s on 8 vCPUs (AMD EPYC).", "r²SCAN+rVV10 single point of a molecule in the DFT code, with a search for lower electronic states (2 atoms): 18 s on 8 vCPUs (AMD EPYC).", "r²SCAN+rVV10 search for saddles and their ends in the DFT code, with the learned potential PET-MAD choosing the steps, 2 runs (82 atoms): 684 to 1,557 s each on 16 vCPUs (AMD EPYC).", "search for the lowest product with the learned potential PET-MAD and D3(BJ) (82 atoms): 205 s on 16 vCPUs (Intel Xeon).", "rev-vdW-DF2 single point of a molecule in the DFT code, with a search for lower electronic states (2 atoms): 8 s on 8 vCPUs (AMD EPYC).", "RPBE single point of a molecule in the DFT code, with a search for lower electronic states (2 atoms): 5 s on 8 vCPUs (AMD EPYC).", "HSE06-D3(BJ) single point of a molecule in the DFT code, with a search for lower electronic states (2 atoms): 14 s on 8 vCPUs (AMD EPYC).", "ωB97M-V single point of a molecule in the DFT code, with a search for lower electronic states (2 atoms): 33 s on 8 vCPUs (AMD EPYC).", "rev-vdW-DF2 single point, with a search for lower electronic states, 3 runs (80 to 82 atoms): 35 to 99 s each on 16 vCPUs (AMD EPYC, Intel Xeon 6975P-C).", "RPBE single point, with a search for lower electronic states, 3 runs (80 to 82 atoms): 25 to 156 s each on 16 vCPUs (AMD EPYC, AMD EPYC 9755).", "HSE06-D3(BJ) single point, with a search for lower electronic states, 2 runs (80 to 82 atoms): 15 to 18 s each on one H200.", "ωB97M-V single point, with a search for lower electronic states, 2 runs (80 to 82 atoms): 35 to 39 s each on one H200.", "r²SCAN+rVV10 force constants by finite differences in the DFT code, 4 runs (80 to 82 atoms): 687 to 1,117 s each on 16 vCPUs (AMD EPYC 9755, Intel Xeon 6975P-C).", "r²SCAN+rVV10 force constants by finite differences in the DFT code (2 atoms): 20 s on 8 vCPUs (AMD EPYC).", "HSE06-D3(BJ) single point, with a search for lower electronic states (82 atoms): 18 s on one H100.", "rev-vdW-DF2 single points on 2 structures in the DFT code, with a search for lower electronic states (82 atoms): 267 s on 16 vCPUs (AMD EPYC 9755).", "RPBE single points on 2 structures in the DFT code, with a search for lower electronic states (82 atoms): 140 s on 16 vCPUs (Intel Xeon 6975P-C).", "HSE06-D3(BJ) single points on 2 structures in the DFT code, with a search for lower electronic states (82 atoms): 30 s on one H100.", "search for open lines to the bond with the learned potential PET-MAD and D3(BJ) (82 atoms): 371 s on 16 vCPUs (AMD EPYC).", "search for an intact product with the learned potential PET-MAD and D3(BJ) (82 atoms): 260 s on 16 vCPUs (AMD EPYC)."]}